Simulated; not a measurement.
{"formula": "BaBiAuTe3", "space_group": "P2_1/m", "property": "electric field gradients and quadrupole couplings", "method": {"name": "r²SCAN+rVV10", "program": "dft", "known_error": "These runs use's own PAW data, which differ from the ground state's."}, "notes": ["Spin–orbit coupling is left out, which can move the gradients at and beside Bi, Au and Te. In our tests it moved some heavy elements' by next to nothing, and Bi's in Bi₂Se₃ by over half.", "The remaining notes are on the crystal's structure and ground state.", "Without spin–orbit coupling, the gap in r²SCAN+rVV10 of a compound of Pb, Bi or Po can be far wider than the real one, as it is in PbTe and Bi₂Te₃.", "With spin–orbit coupling a gap in r²SCAN+rVV10 is usually too narrow, so it needn't be nearer the real one than the gap without."], "values": {"sites": {"Ba": {"Vzz_1e21_V_per_m2": 3.15, "asymmetry": 0.78, "isotope": "137Ba", "quadrupole_coupling_size_MHz": 18.0, "highest_NQR_line_MHz": 9.85}, "Bi": {"Vzz_1e21_V_per_m2": -12.8, "asymmetry": 0.09, "Vzz_axis": "towards a neighbouring Te", "isotope": "209Bi", "quadrupole_coupling_size_MHz": 131, "highest_NQR_line_MHz": 21.8}, "Au": {"Vzz_1e21_V_per_m2": 6.62, "asymmetry": 0.79, "isotope": "197Au", "quadrupole_coupling_size_MHz": 87.6, "highest_NQR_line_MHz": 48.1}, "Te1": {"Vzz_1e21_V_per_m2": -7.93, "asymmetry": 0.31}, "Te2": {"Vzz_1e21_V_per_m2": -2.93, "asymmetry": 0.28}, "Te3": {"Vzz_1e21_V_per_m2": 21.7, "asymmetry": 0.01}}}, "structure": {"cell": {"a": 9.251, "b": 4.527, "c": 9.93, "beta": 102.3}, "sites": [["Ba", "2e", 0.1745, 0.25, 0.2578], ["Bi", "2e", 0.665, 0.25, 0.1468], ["Au", "2e", 0.0687, 0.25, 0.5772], ["Te", "2e", 0.1093, 0.25, 0.8765], ["Te", "2e", 0.5643, 0.25, 0.8288], ["Te", "2e", 0.7533, 0.25, 0.4698]], "relaxed_in": "r²SCAN+rVV10", "starting_structure": "a calculated one from the Alexandria database"}, "ground_state": {"method": "r²SCAN+rVV10", "program": "dft", "energy_above_hull_meV_per_atom": 49, "magnetic_order": "none"}, "notes_on_the_results": {"notes": ["The gradients are for atoms at rest. Vzz is the tensor's principal value of largest size. A coupling is the size of eQVzz/h, for the isotope's tabulated quadrupole moment Q (Stone, IAEA, INDC(NDS)-0833, 2021, and for Bi arXiv:2503.19488). A site's number counts its element's sites in the structure's order.", "By Löwdin's projections in the DFT code, Bi's p orbital along the axis of Vzz holds 0.86 electrons, and the two across it 0.82 each on average. These counts move charge from anions to cations, so they compare only between sites with like neighbours, and to about 0.03 electron. In our tests an imbalance of under 0.2 electron followed the gradient poorly.", "The gradient at Au is less sure than the known error says. Those of linear gold(I) were 11 to 38% too small, and those of square-planar gold(III) up to 1.9 mm/s off, most of all where the measured one is near zero."]}, "run_times": {"this_property": ["r²SCAN+rVV10 single point with electric field gradients (12 atoms, 96 k-points): 42 s on 4 vCPUs (Intel Xeon).", "r²SCAN+rVV10 single point (12 atoms, 96 k-points): 19 s on 16 vCPUs (AMD EPYC).", "Together these used 7.9 vCPU-minutes."]}}